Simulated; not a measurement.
{"formula": "CaNiP2O7", "space_group": "P-1", "property": "effective masses", "method": {"name": "r²SCAN+U without spin–orbit coupling or phonons, as the bare bands' conductivity masses, averaged over each edge's carriers at 300 K", "program": "The DFT code and BoltzTraP2 26.3.1"}, "notes": ["A carrier's mass is the harmonic mean over directions.", "The distance to the next band is the least at one k-point, among the states within 0.1 eV of the edge.", "The moments are held in their order, which a real crystal may have lost at 300 K. Another order, even of nearly the same energy, can halve or double a heavy mass.", "Values are capped at 50 mₑ. A heavier mass is only rough, and the interpolation's noise can make it far too light.", "These masses can depend strongly on the U, and with the same U two codes differed by a quarter in one of our tests. Real carriers in such a crystal may hop as small polarons, which are left out.", "The remaining notes are on the crystal's structure and ground state.", "In our tests on oxides of divalent Mn or Ni, the gap in r²SCAN with a U was mostly too narrow, by up to 1.8 eV.", "r²SCAN+U can choose the wrong magnetic order, or give one to a crystal that really has none."], "caution": "Some of these results are doubtful; see the notes after them.", "values": {"electron_mass_mₑ": "over 50", "electron_masses_by_direction_mₑ": {"along a": "over 50", "at 7° from b": "over 50", "normal to the ab plane": "over 50"}, "electron_density_of_states_mass_mₑ": 29, "effective_density_of_conduction_states_at_300_K_per_cm3": 4e+21, "distance_to_the_next_conduction_band_of_its_spin_eV": 0.02, "hole_mass_mₑ": 16, "hole_masses_by_direction_mₑ": {"at 40° from the normal to the ab plane": 8.0, "at 12° from b": 21, "at 37° from a": "over 50"}, "hole_density_of_states_mass_mₑ": 12, "effective_density_of_valence_states_at_300_K_per_cm3": 1.1e+21, "distance_to_the_next_valence_band_of_its_spin_eV": 0.02}, "structure": {"cell": {"a": 6.399, "b": 6.511, "c": 6.576, "alpha": 66.28, "beta": 87.59, "gamma": 82.68}, "sites": [["Ca", "2i", 0.1356, 0.234, 0.3148], ["Ni", "2i", 0.3533, 0.4004, 0.7215], ["P", "2i", 0.1412, 0.7315, 0.2483], ["P", "2i", 0.3738, 0.8605, 0.8285], ["O", "2i", 0.0303, 0.3925, 0.7902], ["O", "2i", 0.0643, 0.8832, 0.3635], ["O", "2i", 0.2227, 0.8952, 0.0176], ["O", "2i", 0.2715, 0.7057, 0.7534], ["O", "2i", 0.3277, 0.5511, 0.3658], ["O", "2i", 0.3778, 0.1012, 0.6561], ["O", "2i", 0.4113, 0.2462, 0.0608]], "relaxed_in": "r²SCAN+U (U = 2.4 eV on Ni)", "starting_structure": "a measured one from the Crystallography Open Database"}, "ground_state": {"method": "r²SCAN+U", "program": "dft", "energy_above_hull_meV_per_atom": 5, "magnetic_order": "antiferromagnetic"}, "notes_on_the_results": {"notes": ["Electrons: 150 mₑ along a, 470 at 7° from b and 820 normal to the ab plane, with a harmonic mean of 300. Their density-of-states mass, with all bands and valleys, is 29.2 mₑ. At the edge's own wavevector, the next band of its spin lies 0.06 eV higher. Among the states within 0.1 eV of the edge, that vertical distance falls to about 0.02 eV.", "Holes: 7.97 mₑ at 40° from the normal to the ab plane, 21.3 at 12° from b and 100 at 37° from a, with a harmonic mean of 16.5. Their density-of-states mass, with all bands and valleys, is 12.1 mₑ. At the edge's own wavevector, the next band of its spin lies 0.05 eV lower. Among the states within 0.1 eV of the edge, that vertical distance falls to about 0.02 eV.", "The magnetic cell is twice as large as the crystal's primitive cell. That folds the bands, so the next band can be the same one, brought from another wavevector."], "on_the_method": {"known_error": "We have no test on magnets or on bands as narrow as its electrons' and holes', whose masses depend strongly on the functional and the U, and whose real carriers often hop as small polarons."}}, "run_times": {"this_property": ["r²SCAN+U single point with band energies, 9 runs (44 atoms, 90 k-points, spin-polarised): from 49 s (bands at 14 k-points) to 7.2 min (bands at 144 k-points) on 16 vCPUs, summing to 30 min.", "BoltzTraP2, band interpolation and Boltzmann transport (44 atoms, 20 bands, 336 irreducible k-points): 10 s on 4 vCPUs (AMD EPYC).", "Together these used 7.9 vCPU-hours."]}}